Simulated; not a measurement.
{"formula": "Na4P2S6", "space_group": "C2/m", "property": "dielectric response", "method": {"name": "r²SCAN perturbation theory, at 0 K", "program": "dft", "known_error": "In our tests against measurements, in r²SCAN, electronic permittivities of main-group and closed-shell compounds were typically 4% too high (65 crystals), and static ones under 20 were 4% off (85, mostly measured at room temperature)."}, "notes": ["The indices and the reflectance, at normal incidence, hold well below the gap and above the vibrations, and the polarisability is by Clausius and Mossotti's relation. A single permittivity is a mean over directions, and the single index and the reflectance follow from the mean electronic permittivity. The principal indices are listed lowest first, and the birefringence is their spread.", "Tensors have x along a and y in the plane of a and b, and a Born tensor is that of the atom at its site's listed position, with a row for each direction of the field. An element's sites are numbered in the structure's order.", "The listed frequencies are harmonic, at Γ and transverse, with each degenerate set given once. Stability away from Γ wasn't calculated.", "The remaining notes are on the crystal's structure and ground state.", "The gap in r²SCAN is typically 20 to 30% too narrow, by our tests."], "caution": "The crystal's structure or ground state is in some doubt; see the notes after the results.", "structure": {"cell": {"a": 6.747, "b": 11.214, "c": 7.53, "beta": 107.03}, "sites": [["Na", "4g", 0, 0.1627, 0], ["Na", "4h", 0, 0.3159, 0.5], ["P", "4i", 0.4457, 0, 0.8421], ["S", "4i", 0.2947, 0, 0.2426], ["S", "8j", 0.2232, 0.3488, 0.2314]], "relaxed_in": "r²SCAN", "starting_structure": "a calculated one from the Materials Project"}, "values": {"static_permittivity": 6.59, "electronic_permittivity": 3.71, "ionic_permittivity": 2.87, "refractive_index": 1.93, "principal_refractive_indices": [1.867, 1.921, 1.992], "birefringence": 0.125, "reflectance_below_the_gap": 0.1, "electronic_polarisability_Å3_per_formula_unit": 30.9, "static_permittivity_tensor": [[6.29, 0, 0.16], [0, 7.58, 0], [0.16, 0, 5.89]], "electronic_permittivity_tensor": [[3.69, 0, -0.02], [0, 3.97, 0], [-0.02, 0, 3.49]], "born_charges_e": [{"site": "Na1", "mean": 1.08, "tensor": [[1.29, 0, 0], [0, 1.22, 0], [0, 0, 0.72]]}, {"site": "Na2", "mean": 1.23, "tensor": [[0.88, 0, 0.02], [0, 1.27, 0], [0, 0, 1.56]]}, {"site": "P", "mean": 2.11, "tensor": [[2.33, 0, -0.1], [0, 2.71, 0], [-0.03, 0, 1.27]]}, {"site": "S1", "mean": -1.4, "tensor": [[-1.91, 0, 0.36], [0, -1.11, 0], [0.41, 0, -1.18]]}, {"site": "S2", "mean": -1.51, "tensor": [[-1.3, 0.58, -0.14], [0.59, -2.04, 0.49], [-0.19, 0.56, -1.18]]}], "infrared_active_frequencies_cm-1": [100, 114, 141, 149, 160, 164, 174, 176, 183, 234, 250, 305, 443, 571, 571], "permittivity_that_each_adds": [0.16, 0.24, 0.02, 0.25, 0.61, 0.14, 0.2, 0.19, 0.46, 0.1, 0.04, 0.07, 0.07, 0.18, 0.14], "other_optical_frequencies_cm-1": [58, 94, 111, 122, 140, 146, 158, 160, 185, 201, 213, 214, 259, 275, 375, 546, 571, 571], "highest_polar_longitudinal_frequency_cm-1": 611}, "ground_state": {"method": "r²SCAN", "program": "dft", "energy_above_hull_meV_per_atom": 0, "magnetic_order": "none"}, "notes_on_the_results": {"notes": ["Of the 2.87 that the ions add to the mean permittivity, 0.61 comes from the vibration at 160 cm⁻¹ (kinetic energy 49% Na and 42% S), 0.46 from that at 183 cm⁻¹ (82% Na and 17% S) and 0.25 from that at 149 cm⁻¹ (65% Na and 27% S). The lowest vibration that adds 0.1 or more is at 100 cm⁻¹ (52% S and 48% Na), and adds 0.16. The polar vibrations' mean frequency, weighted by what each adds and taken over inverse squares, is 164 cm⁻¹.", "The lowest optical vibration's kinetic energy is 72% S and 27% Na, and the highest one's 65% P and 35% S.", "The structure's symmetry forbids piezoelectricity.", "The remaining notes are on the crystal's structure and ground state.", "Learned potentials relaxed some other structures of this formula and put them higher, and DFT didn't calculate them, so one may still be lower."]}, "run_times": {"this_property": ["r²SCAN DFPT Γ-point phonons, permittivity and Born charges with their ground state (12 atoms, 32 k-points, further k-points of its own for the field's response): 22 s on 16 vCPUs (AMD EPYC)."]}}